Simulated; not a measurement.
{"series": "H at the O vacancy of amorphous Al₂O₃ in a stack of amorphous Al₂O₃ on amorphous InGaZnO₄, by its depth at interface 1, amorphous InGaZnO₄ under amorphous Al₂O₃", "what_changes": "its depth, and with it the local bonds and strain, which differ from site to site", "about": "These values are gathered from the members' own records, and the series may have further members that aren't given here. A pair of members is compared in the methods that have both. The methods disagree on it if two put it in opposite orders, each by more than any stated margin, and it's otherwise too close to tell if one is within that margin. Signs are counted likewise. A percentage is null where the mean size is within the margin. Agreement between methods doesn't show that they're right.", "quantities": [{"quantity": "the binding energy against the free atoms or radicals, in eV, with the Fermi level at mid-gap in amorphous InGaZnO₄", "methods_and_checks": ["Plane-wave PAW DFT, with waves that fade out about a cutoff of 510 eV and end at 561, the one k-point (¼, ¼, ¼) and 0.01 eV of Gaussian smearing. The meta-GGA r²SCAN and the screened hybrid HSE06 each relaxed all the atoms, at a fixed lattice. The learned potential PET-MAD proposed the forms. Each defect is in its lowest held charge, and a group such as OH is whole unless a note says otherwise. A layer's band edges are calculated apart, in the same functional on a k-mesh, and lined up by the potential at its inner atoms. They are the bulk material's, and lack a thin layer's confinement, though a monolayer's are those of the lone sheet. A crystal's have r²SCAN's shift from spin–orbit coupling, which nothing else has, and a glass's lie in the tails of its bands. Against 10 measured activation energies of H₂'s reaction with dangling bonds and of the H's loss, with zero-point terms, HSE06 was 0.35 eV off on average (16% of their size). That missed our marks, but beat predicting no change between like cases. The others' mean misses were: HISS 0.36 eV (17%), r²SCAN 0.39 eV (18%). At the Si and Ge of a channel, its barriers counted from H₂ in the gas were on average 0.33 eV too low (21%), and its energies to free an H atom 0.48 eV too high (18%). Some of the measured barriers count from H₂ dissolved in the oxide, which could move that first error by 0.1 eV (6%) either way. Those are all in Si, SiGe, SiC or SiO₂, and no other material's, passivant's or step's energy was checked. r²SCAN's anharmonic X–H stretches were on average 2.6% from 12 measured ones, some of them on free surfaces. That failed our check, as it did no better between like cases than predicting no change. Against 10 measured levels of dangling bonds at Si and SiC under SiO₂, HSE06 was 0.58 eV off on average (28% of the gap). That failed our check, as it did no better between like cases than predicting no change. On Si its +1/0 levels were on average 0.31 eV too low (28%), and its 0/−1 levels 0.13 eV too high (12%). On SiC those of a C adatom over a second-layer C, which may not be the measured centre, were 2.01 eV too high (62%). Against 46 measured levels of main-group defects in bulk crystals, placed in the middle of such stacks' channels, HSE06 gave a value for 43, and was 0.13 eV off on average (7% of the gap). That missed our marks, but beat predicting no change between like cases. Against 24 measured levels of transition metals placed likewise, HSE06 was 0.18 eV off on average (13% of the gap). That passed our check. Against 9 measured levels in insulators, which are less surely assigned, HSE06 gave a value for 7, and was 0.54 eV off on average (8% of the insulator's calculated gap), mostly too low. That missed our marks, but beat predicting no change between like cases. Against 36 measured valence offsets at insulators, HSE06 was 0.73 eV off on average (36% of their size), mostly too low. That missed our marks, but beat predicting no change between like cases. HSE06's isotropic hyperfine couplings were a median of 22% from 9 measured ones. That missed our marks, but beat predicting no change between like cases. For amorphous Al₂O₃ on amorphous InGaZnO₄, the HSE06 barrier for holes from amorphous InGaZnO₄ into amorphous Al₂O₃, as a mean over its interfaces, is 1.21 eV (127%) under one laboratory's measurement, and has the opposite sign, so which side's band edge is the higher is probably wrong here."], "members": [{"member": "at a depth of 0.6 Å (O134, which was bonded to three Al)", "note": "At mid-gap HSE06 has the charge +2 when bare, and +3 with the passivant. In HSE06's charge +3 the passivant has left the vacancy's neighbours, and bonds only to O82. That charge's energies and levels are those of the open vacancy with the passivant beside it. With the passivant: In charge +1 the atoms ended in different forms in HSE06 and r²SCAN, so part of their difference is one of structure.", "HSE06": 3.84, "HISS": 3.97, "r²SCAN": 3.55}, {"member": "at a depth of 1.2 Å (O101, which was bonded to two Al and one Ga)", "note": "At mid-gap HSE06 has the charge +2 when bare, and +3 with the passivant. In HSE06's charge +3 the passivant has left the vacancy's neighbours, and bonds only to O70. The vacancy has itself moved or spread, so that charge's energies and levels include a rearrangement. In HSE06's charge +2 the passivant has left the vacancy's neighbours, and bonds only to O193. That charge's energies and levels are those of the open vacancy with the passivant beside it. In HSE06's charge +1 the passivant has left the vacancy's neighbours, and bonds only to O193. That charge's energies and levels are those of the open vacancy with the passivant beside it. This site's other passivants may count from the higher form, so their energies needn't compare with these. Bare: In HSE06's charge +2 the form given has rebonded, so that the defect left the site at which it was made, or spread into the glass. A level to a charge that stayed includes that rearrangement, which needn't be undone when the carrier returns. Bare: In HSE06 these atoms have left their sites in the clean stack, by up to 1.7 Å: in charge +1 and 0, Al178. The energies and levels of such a charge include that rearrangement. Bare: In HSE06's charge +1 and 0 the stack has rebonded well beyond the defect, and an atom over 5 Å away has moved by over 1 Å. Its energy and levels include that rearrangement. With the passivant: In HSE06 these atoms have left their sites in the clean stack, by up to 1.9 Å: in charge +3, Zn59, O113, Al178 and O216; in charge +2 and +1, O113, Al178 and O246. The energies and levels of such a charge include that rearrangement. With the passivant: In HSE06's charge +3, +2 and +1 the stack has rebonded well beyond the defect, and an atom over 5 Å away has moved by over 1 Å. Its energy and levels include that rearrangement.", "HSE06": 3.83, "HISS": 3.98, "r²SCAN": 3.42}, {"member": "at a depth of 2.0 Å (O122, which was bonded to two Al and one In)", "note": "At mid-gap HSE06 has the charge +2 when bare, and +3 with the passivant. In HSE06's charge +3 the passivant has left the vacancy's neighbours, and bonds only to O199. The vacancy has itself moved or spread, so that charge's energies and levels include a rearrangement. In HSE06's charge +2 the passivant has left the vacancy's neighbours, and bonds only to O199. That charge's energies and levels are those of the open vacancy with the passivant beside it. This site's other passivants may count from the higher form, so their energies needn't compare with these. Bare: In HSE06's charge +2 the form given has rebonded, so that the defect left the site at which it was made, or spread into the glass. A level to a charge that stayed includes that rearrangement, which needn't be undone when the carrier returns. With the passivant: In HSE06 these atoms have left their sites in the clean stack, by up to 2.0 Å: in charge +3, O225. The energies and levels of such a charge include that rearrangement.", "HSE06": 4.25, "HISS": 4.4, "r²SCAN": 3.89}, {"member": "at a depth of 5.1 Å (O79, which was bonded to four Al)", "note": "At mid-gap HSE06 has the charge +2 when bare, and +3 with the passivant. In HSE06's charge +3 the passivant has left the vacancy's neighbours, and bonds only to O212. That charge's energies and levels are those of the open vacancy with the passivant beside it. Bare: In r²SCAN charge +2 lies 0.56 eV lower, by its relaxation alone, once the defect has moved to a site nearby, which isn't counted here.", "HSE06": 4.44, "HISS": 4.5, "r²SCAN": 4.2}], "agreement": {"margin": 0.05, "all methods": {"on_each_member's_sign": {"agree": 4, "disagree": 0}, "on_each_pair's_order": {"agree": 5, "disagree": 0, "too_close_to_tell": 1}}, "HISS against HSE06": {"on_each_member's_sign": {"agree": 4, "disagree": 0}, "on_each_pair's_order": {"agree": 5, "disagree": 0, "too_close_to_tell": 1}, "mean_difference": 0.123, "mean_absolute_difference_as_percent_of_the_mean_size": 3.0, "mean_absolute_difference_in_changes_between_members_as_percent_of_their_mean_size": 12.9}, "r²SCAN against HSE06": {"on_each_member's_sign": {"agree": 4, "disagree": 0}, "on_each_pair's_order": {"agree": 5, "disagree": 0, "too_close_to_tell": 1}, "mean_difference": -0.325, "mean_absolute_difference_as_percent_of_the_mean_size": 7.9, "mean_absolute_difference_in_changes_between_members_as_percent_of_their_mean_size": 25.9}}}, {"quantity": "the energy that passivation takes up, in eV, with atoms exchanged with their elements and the Fermi level at mid-gap in amorphous InGaZnO₄"}, {"quantity": "the level +3/+1 with the passivant, in eV over the valence edge of amorphous InGaZnO₄", "methods_and_checks": ["Plane-wave PAW DFT, with waves that fade out about a cutoff of 510 eV and end at 561, the one k-point (¼, ¼, ¼) and 0.01 eV of Gaussian smearing. The meta-GGA r²SCAN and the screened hybrid HSE06 each relaxed all the atoms, at a fixed lattice. The learned potential PET-MAD proposed the forms. Each defect is in its lowest held charge, and a group such as OH is whole unless a note says otherwise. A layer's band edges are calculated apart, in the same functional on a k-mesh, and lined up by the potential at its inner atoms. They are the bulk material's, and lack a thin layer's confinement, though a monolayer's are those of the lone sheet. A crystal's have r²SCAN's shift from spin–orbit coupling, which nothing else has, and a glass's lie in the tails of its bands. Against 10 measured activation energies of H₂'s reaction with dangling bonds and of the H's loss, with zero-point terms, HSE06 was 0.35 eV off on average (16% of their size). That missed our marks, but beat predicting no change between like cases. The others' mean misses were: HISS 0.36 eV (17%), r²SCAN 0.39 eV (18%). At the Si and Ge of a channel, its barriers counted from H₂ in the gas were on average 0.33 eV too low (21%), and its energies to free an H atom 0.48 eV too high (18%). Some of the measured barriers count from H₂ dissolved in the oxide, which could move that first error by 0.1 eV (6%) either way. Those are all in Si, SiGe, SiC or SiO₂, and no other material's, passivant's or step's energy was checked. r²SCAN's anharmonic X–H stretches were on average 2.6% from 12 measured ones, some of them on free surfaces. That failed our check, as it did no better between like cases than predicting no change. Against 10 measured levels of dangling bonds at Si and SiC under SiO₂, HSE06 was 0.58 eV off on average (28% of the gap). That failed our check, as it did no better between like cases than predicting no change. On Si its +1/0 levels were on average 0.31 eV too low (28%), and its 0/−1 levels 0.13 eV too high (12%). On SiC those of a C adatom over a second-layer C, which may not be the measured centre, were 2.01 eV too high (62%). Against 46 measured levels of main-group defects in bulk crystals, placed in the middle of such stacks' channels, HSE06 gave a value for 43, and was 0.13 eV off on average (7% of the gap). That missed our marks, but beat predicting no change between like cases. Against 24 measured levels of transition metals placed likewise, HSE06 was 0.18 eV off on average (13% of the gap). That passed our check. Against 9 measured levels in insulators, which are less surely assigned, HSE06 gave a value for 7, and was 0.54 eV off on average (8% of the insulator's calculated gap), mostly too low. That missed our marks, but beat predicting no change between like cases. Against 36 measured valence offsets at insulators, HSE06 was 0.73 eV off on average (36% of their size), mostly too low. That missed our marks, but beat predicting no change between like cases. HSE06's isotropic hyperfine couplings were a median of 22% from 9 measured ones. That missed our marks, but beat predicting no change between like cases. For amorphous Al₂O₃ on amorphous InGaZnO₄, the HSE06 barrier for holes from amorphous InGaZnO₄ into amorphous Al₂O₃, as a mean over its interfaces, is 1.21 eV (127%) under one laboratory's measurement, and has the opposite sign, so which side's band edge is the higher is probably wrong here."], "members": [{"member": "at a depth of 0.6 Å (O134, which was bonded to three Al)", "note": "In HSE06's charge +3 the passivant has left the vacancy's neighbours, and bonds only to O82. That charge's energies and levels are those of the open vacancy with the passivant beside it. With the passivant: In charge +1 the atoms ended in different forms in HSE06 and r²SCAN, so part of their difference is one of structure.", "HSE06": 3.3, "HISS": 3.87, "TASK": 2.29, "r²SCAN": 2.38}, {"member": "at a depth of 1.2 Å (O101, which was bonded to two Al and one Ga)", "note": "In HSE06's charge +3 the passivant has left the vacancy's neighbours, and bonds only to O70. The vacancy has itself moved or spread, so that charge's energies and levels include a rearrangement. In HSE06's charge +2 the passivant has left the vacancy's neighbours, and bonds only to O193. That charge's energies and levels are those of the open vacancy with the passivant beside it. In HSE06's charge +1 the passivant has left the vacancy's neighbours, and bonds only to O193. That charge's energies and levels are those of the open vacancy with the passivant beside it. This site's other passivants may count from the higher form, so their energies needn't compare with these. Bare: In HSE06's charge +2 the form given has rebonded, so that the defect left the site at which it was made, or spread into the glass. A level to a charge that stayed includes that rearrangement, which needn't be undone when the carrier returns. Bare: In HSE06 these atoms have left their sites in the clean stack, by up to 1.7 Å: in charge +1 and 0, Al178. The energies and levels of such a charge include that rearrangement. Bare: In HSE06's charge +1 and 0 the stack has rebonded well beyond the defect, and an atom over 5 Å away has moved by over 1 Å. Its energy and levels include that rearrangement. With the passivant: In HSE06 these atoms have left their sites in the clean stack, by up to 1.9 Å: in charge +3, Zn59, O113, Al178 and O216; in charge +2 and +1, O113, Al178 and O246. The energies and levels of such a charge include that rearrangement. With the passivant: In HSE06's charge +3, +2 and +1 the stack has rebonded well beyond the defect, and an atom over 5 Å away has moved by over 1 Å. Its energy and levels include that rearrangement.", "HSE06": 2.93, "HISS": 3.58, "TASK": 2.01, "r²SCAN": 1.95}, {"member": "at a depth of 2.0 Å (O122, which was bonded to two Al and one In)", "note": "In HSE06's charge +3 the passivant has left the vacancy's neighbours, and bonds only to O199. The vacancy has itself moved or spread, so that charge's energies and levels include a rearrangement. In HSE06's charge +2 the passivant has left the vacancy's neighbours, and bonds only to O199. That charge's energies and levels are those of the open vacancy with the passivant beside it. This site's other passivants may count from the higher form, so their energies needn't compare with these. Bare: In HSE06's charge +2 the form given has rebonded, so that the defect left the site at which it was made, or spread into the glass. A level to a charge that stayed includes that rearrangement, which needn't be undone when the carrier returns. With the passivant: In HSE06 these atoms have left their sites in the clean stack, by up to 2.0 Å: in charge +3, O225. The energies and levels of such a charge include that rearrangement.", "HSE06": 3.24, "HISS": 3.82, "TASK": 2.23, "r²SCAN": 2.27}, {"member": "at a depth of 5.1 Å (O79, which was bonded to four Al)", "note": "In HSE06's charge +3 the passivant has left the vacancy's neighbours, and bonds only to O212. That charge's energies and levels are those of the open vacancy with the passivant beside it. Bare: In r²SCAN charge +2 lies 0.56 eV lower, by its relaxation alone, once the defect has moved to a site nearby, which isn't counted here.", "HSE06": 2.75, "HISS": 3.25, "TASK": 1.91, "r²SCAN": 1.84}], "agreement": {"margin": 0.05, "HISS against HSE06": {"on_each_member's_sign": {"agree": 4, "disagree": 0}, "on_each_pair's_order": {"agree": 5, "disagree": 0, "too_close_to_tell": 1}, "mean_difference": 0.575, "mean_absolute_difference_as_percent_of_the_mean_size": 18.8, "mean_absolute_difference_in_changes_between_members_as_percent_of_their_mean_size": 23.5}, "TASK against HSE06": {"on_each_member's_sign": {"agree": 4, "disagree": 0}, "on_each_pair's_order": {"agree": 6, "disagree": 0}, "mean_difference": -0.945, "mean_absolute_difference_as_percent_of_the_mean_size": 30.9, "mean_absolute_difference_in_changes_between_members_as_percent_of_their_mean_size": 30.6}, "r²SCAN against HSE06": {"on_each_member's_sign": {"agree": 4, "disagree": 0}, "on_each_pair's_order": {"agree": 6, "disagree": 0}, "mean_difference": -0.945, "mean_absolute_difference_as_percent_of_the_mean_size": 30.9, "mean_absolute_difference_in_changes_between_members_as_percent_of_their_mean_size": 13.3}}}, {"quantity": "the level +3/+2 with the passivant, in eV over the valence edge of amorphous InGaZnO₄", "methods_and_checks": ["Plane-wave PAW DFT, with waves that fade out about a cutoff of 510 eV and end at 561, the one k-point (¼, ¼, ¼) and 0.01 eV of Gaussian smearing. The meta-GGA r²SCAN and the screened hybrid HSE06 each relaxed all the atoms, at a fixed lattice. The learned potential PET-MAD proposed the forms. Each defect is in its lowest held charge, and a group such as OH is whole unless a note says otherwise. A layer's band edges are calculated apart, in the same functional on a k-mesh, and lined up by the potential at its inner atoms. They are the bulk material's, and lack a thin layer's confinement, though a monolayer's are those of the lone sheet. A crystal's have r²SCAN's shift from spin–orbit coupling, which nothing else has, and a glass's lie in the tails of its bands. Against 10 measured activation energies of H₂'s reaction with dangling bonds and of the H's loss, with zero-point terms, HSE06 was 0.35 eV off on average (16% of their size). That missed our marks, but beat predicting no change between like cases. The others' mean misses were: HISS 0.36 eV (17%), r²SCAN 0.39 eV (18%). At the Si and Ge of a channel, its barriers counted from H₂ in the gas were on average 0.33 eV too low (21%), and its energies to free an H atom 0.48 eV too high (18%). Some of the measured barriers count from H₂ dissolved in the oxide, which could move that first error by 0.1 eV (6%) either way. Those are all in Si, SiGe, SiC or SiO₂, and no other material's, passivant's or step's energy was checked. r²SCAN's anharmonic X–H stretches were on average 2.6% from 12 measured ones, some of them on free surfaces. That failed our check, as it did no better between like cases than predicting no change. Against 10 measured levels of dangling bonds at Si and SiC under SiO₂, HSE06 was 0.58 eV off on average (28% of the gap). That failed our check, as it did no better between like cases than predicting no change. On Si its +1/0 levels were on average 0.31 eV too low (28%), and its 0/−1 levels 0.13 eV too high (12%). On SiC those of a C adatom over a second-layer C, which may not be the measured centre, were 2.01 eV too high (62%). Against 46 measured levels of main-group defects in bulk crystals, placed in the middle of such stacks' channels, HSE06 gave a value for 43, and was 0.13 eV off on average (7% of the gap). That missed our marks, but beat predicting no change between like cases. Against 24 measured levels of transition metals placed likewise, HSE06 was 0.18 eV off on average (13% of the gap). That passed our check. Against 9 measured levels in insulators, which are less surely assigned, HSE06 gave a value for 7, and was 0.54 eV off on average (8% of the insulator's calculated gap), mostly too low. That missed our marks, but beat predicting no change between like cases. Against 36 measured valence offsets at insulators, HSE06 was 0.73 eV off on average (36% of their size), mostly too low. That missed our marks, but beat predicting no change between like cases. HSE06's isotropic hyperfine couplings were a median of 22% from 9 measured ones. That missed our marks, but beat predicting no change between like cases. For amorphous Al₂O₃ on amorphous InGaZnO₄, the HSE06 barrier for holes from amorphous InGaZnO₄ into amorphous Al₂O₃, as a mean over its interfaces, is 1.21 eV (127%) under one laboratory's measurement, and has the opposite sign, so which side's band edge is the higher is probably wrong here."], "members": [{"member": "at a depth of 1.2 Å (O101, which was bonded to two Al and one Ga)", "note": "In HSE06 these two charges are never the lowest together. In HSE06's charge +3 the passivant has left the vacancy's neighbours, and bonds only to O70. The vacancy has itself moved or spread, so that charge's energies and levels include a rearrangement. In HSE06's charge +2 the passivant has left the vacancy's neighbours, and bonds only to O193. That charge's energies and levels are those of the open vacancy with the passivant beside it. In HSE06's charge +1 the passivant has left the vacancy's neighbours, and bonds only to O193. That charge's energies and levels are those of the open vacancy with the passivant beside it. This site's other passivants may count from the higher form, so their energies needn't compare with these. Bare: In HSE06's charge +2 the form given has rebonded, so that the defect left the site at which it was made, or spread into the glass. A level to a charge that stayed includes that rearrangement, which needn't be undone when the carrier returns. Bare: In HSE06 these atoms have left their sites in the clean stack, by up to 1.7 Å: in charge +1 and 0, Al178. The energies and levels of such a charge include that rearrangement. Bare: In HSE06's charge +1 and 0 the stack has rebonded well beyond the defect, and an atom over 5 Å away has moved by over 1 Å. Its energy and levels include that rearrangement. With the passivant: In HSE06 these atoms have left their sites in the clean stack, by up to 1.9 Å: in charge +3, Zn59, O113, Al178 and O216; in charge +2 and +1, O113, Al178 and O246. The energies and levels of such a charge include that rearrangement. With the passivant: In HSE06's charge +3, +2 and +1 the stack has rebonded well beyond the defect, and an atom over 5 Å away has moved by over 1 Å. Its energy and levels include that rearrangement.", "HSE06": 3.92, "HISS": 4.68, "TASK": 2.85, "r²SCAN": 2.82}, {"member": "at a depth of 2.0 Å (O122, which was bonded to two Al and one In)", "note": "In HSE06 these two charges are never the lowest together. In HSE06's charge +3 the passivant has left the vacancy's neighbours, and bonds only to O199. The vacancy has itself moved or spread, so that charge's energies and levels include a rearrangement. In HSE06's charge +2 the passivant has left the vacancy's neighbours, and bonds only to O199. That charge's energies and levels are those of the open vacancy with the passivant beside it. This site's other passivants may count from the higher form, so their energies needn't compare with these. Bare: In HSE06's charge +2 the form given has rebonded, so that the defect left the site at which it was made, or spread into the glass. A level to a charge that stayed includes that rearrangement, which needn't be undone when the carrier returns. With the passivant: In HSE06 these atoms have left their sites in the clean stack, by up to 2.0 Å: in charge +3, O225. The energies and levels of such a charge include that rearrangement.", "HSE06": 4.61, "HISS": 5.28, "TASK": 4.13, "r²SCAN": 3.72}], "agreement": {"margin": 0.05, "HISS against HSE06": {"on_each_member's_sign": {"agree": 2, "disagree": 0}, "on_each_pair's_order": {"agree": 1, "disagree": 0}, "mean_difference": 0.715, "mean_absolute_difference_as_percent_of_the_mean_size": 16.8, "mean_absolute_difference_in_changes_between_members_as_percent_of_their_mean_size": 13.0}, "TASK against HSE06": {"on_each_member's_sign": {"agree": 2, "disagree": 0}, "on_each_pair's_order": {"agree": 1, "disagree": 0}, "mean_difference": -0.775, "mean_absolute_difference_as_percent_of_the_mean_size": 18.2, "mean_absolute_difference_in_changes_between_members_as_percent_of_their_mean_size": 85.5}, "r²SCAN against HSE06": {"on_each_member's_sign": {"agree": 2, "disagree": 0}, "on_each_pair's_order": {"agree": 1, "disagree": 0}, "mean_difference": -0.995, "mean_absolute_difference_as_percent_of_the_mean_size": 23.3, "mean_absolute_difference_in_changes_between_members_as_percent_of_their_mean_size": 30.4}}}, {"quantity": "the level +2/+1 with the passivant, in eV over the valence edge of amorphous InGaZnO₄", "methods_and_checks": ["Plane-wave PAW DFT, with waves that fade out about a cutoff of 510 eV and end at 561, the one k-point (¼, ¼, ¼) and 0.01 eV of Gaussian smearing. The meta-GGA r²SCAN and the screened hybrid HSE06 each relaxed all the atoms, at a fixed lattice. The learned potential PET-MAD proposed the forms. Each defect is in its lowest held charge, and a group such as OH is whole unless a note says otherwise. A layer's band edges are calculated apart, in the same functional on a k-mesh, and lined up by the potential at its inner atoms. They are the bulk material's, and lack a thin layer's confinement, though a monolayer's are those of the lone sheet. A crystal's have r²SCAN's shift from spin–orbit coupling, which nothing else has, and a glass's lie in the tails of its bands. Against 10 measured activation energies of H₂'s reaction with dangling bonds and of the H's loss, with zero-point terms, HSE06 was 0.35 eV off on average (16% of their size). That missed our marks, but beat predicting no change between like cases. The others' mean misses were: HISS 0.36 eV (17%), r²SCAN 0.39 eV (18%). At the Si and Ge of a channel, its barriers counted from H₂ in the gas were on average 0.33 eV too low (21%), and its energies to free an H atom 0.48 eV too high (18%). Some of the measured barriers count from H₂ dissolved in the oxide, which could move that first error by 0.1 eV (6%) either way. Those are all in Si, SiGe, SiC or SiO₂, and no other material's, passivant's or step's energy was checked. r²SCAN's anharmonic X–H stretches were on average 2.6% from 12 measured ones, some of them on free surfaces. That failed our check, as it did no better between like cases than predicting no change. Against 10 measured levels of dangling bonds at Si and SiC under SiO₂, HSE06 was 0.58 eV off on average (28% of the gap). That failed our check, as it did no better between like cases than predicting no change. On Si its +1/0 levels were on average 0.31 eV too low (28%), and its 0/−1 levels 0.13 eV too high (12%). On SiC those of a C adatom over a second-layer C, which may not be the measured centre, were 2.01 eV too high (62%). Against 46 measured levels of main-group defects in bulk crystals, placed in the middle of such stacks' channels, HSE06 gave a value for 43, and was 0.13 eV off on average (7% of the gap). That missed our marks, but beat predicting no change between like cases. Against 24 measured levels of transition metals placed likewise, HSE06 was 0.18 eV off on average (13% of the gap). That passed our check. Against 9 measured levels in insulators, which are less surely assigned, HSE06 gave a value for 7, and was 0.54 eV off on average (8% of the insulator's calculated gap), mostly too low. That missed our marks, but beat predicting no change between like cases. Against 36 measured valence offsets at insulators, HSE06 was 0.73 eV off on average (36% of their size), mostly too low. That missed our marks, but beat predicting no change between like cases. HSE06's isotropic hyperfine couplings were a median of 22% from 9 measured ones. That missed our marks, but beat predicting no change between like cases. For amorphous Al₂O₃ on amorphous InGaZnO₄, the HSE06 barrier for holes from amorphous InGaZnO₄ into amorphous Al₂O₃, as a mean over its interfaces, is 1.21 eV (127%) under one laboratory's measurement, and has the opposite sign, so which side's band edge is the higher is probably wrong here."], "members": [{"member": "at a depth of 1.2 Å (O101, which was bonded to two Al and one Ga)", "note": "In HSE06 these two charges are never the lowest together. In HSE06's charge +3 the passivant has left the vacancy's neighbours, and bonds only to O70. The vacancy has itself moved or spread, so that charge's energies and levels include a rearrangement. In HSE06's charge +2 the passivant has left the vacancy's neighbours, and bonds only to O193. That charge's energies and levels are those of the open vacancy with the passivant beside it. In HSE06's charge +1 the passivant has left the vacancy's neighbours, and bonds only to O193. That charge's energies and levels are those of the open vacancy with the passivant beside it. This site's other passivants may count from the higher form, so their energies needn't compare with these. Bare: In HSE06's charge +2 the form given has rebonded, so that the defect left the site at which it was made, or spread into the glass. A level to a charge that stayed includes that rearrangement, which needn't be undone when the carrier returns. Bare: In HSE06 these atoms have left their sites in the clean stack, by up to 1.7 Å: in charge +1 and 0, Al178. The energies and levels of such a charge include that rearrangement. Bare: In HSE06's charge +1 and 0 the stack has rebonded well beyond the defect, and an atom over 5 Å away has moved by over 1 Å. Its energy and levels include that rearrangement. With the passivant: In HSE06 these atoms have left their sites in the clean stack, by up to 1.9 Å: in charge +3, Zn59, O113, Al178 and O216; in charge +2 and +1, O113, Al178 and O246. The energies and levels of such a charge include that rearrangement. With the passivant: In HSE06's charge +3, +2 and +1 the stack has rebonded well beyond the defect, and an atom over 5 Å away has moved by over 1 Å. Its energy and levels include that rearrangement."}, {"member": "at a depth of 2.0 Å (O122, which was bonded to two Al and one In)", "note": "In HSE06 these two charges are never the lowest together. In HSE06's charge +3 the passivant has left the vacancy's neighbours, and bonds only to O199. The vacancy has itself moved or spread, so that charge's energies and levels include a rearrangement. In HSE06's charge +2 the passivant has left the vacancy's neighbours, and bonds only to O199. That charge's energies and levels are those of the open vacancy with the passivant beside it. This site's other passivants may count from the higher form, so their energies needn't compare with these. Bare: In HSE06's charge +2 the form given has rebonded, so that the defect left the site at which it was made, or spread into the glass. A level to a charge that stayed includes that rearrangement, which needn't be undone when the carrier returns. With the passivant: In HSE06 these atoms have left their sites in the clean stack, by up to 2.0 Å: in charge +3, O225. The energies and levels of such a charge include that rearrangement.", "HSE06": 1.87, "HISS": 2.37, "TASK": 0.32, "r²SCAN": 0.82}]}]}